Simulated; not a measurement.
{"formula": "Ca2SnS4", "space_group": "Ama2", "property": "refractive index and optical absorption", "method": {"name": "r²SCAN+rVV10 by independent particles, moved to HSE06's gap, without excitons, local fields, phonons or spin–orbit coupling", "program": "dft", "known_error": "In our tests on 54 crystals with direct gaps over 1.2 eV, it missed the refractive index measured below the gap by 3% on average, while Abbe numbers were about a quarter too high, and absorption near the edge was often only half the measured."}, "notes": ["The onsets share the error of HSE06's gap. In our tests on 150 semiconductors to which it gave 1 to 4 eV, HSE06 missed the measured gap by 0.3 eV on average, and was up to about 1 eV too narrow in ionic ones.", "The remaining notes are on the crystal's structure and ground state.", "The gap in r²SCAN+rVV10 is typically 20 to 30% too narrow, by our tests."], "caution": "The crystal's structure or ground state is in some doubt; see the notes after the results.", "values": {"refractive_index_at_long_wavelengths": 2.32, "electronic_permittivity": 5.36, "refractive_index_at_589_nm": 2.44, "refractive_index_at_589_nm_by_polarisation": {"along a": 2.42, "along b": 2.4, "along c": 2.49}, "birefringence_at_long_wavelengths": 0.075, "birefringence_at_589_nm": 0.085, "abbe_number": 14, "onset_of_direct_absorption_at_1_per_μm_eV": 3.68, "onset_above_band_gap_eV": 0.11, "onset_of_direct_absorption_at_10_per_μm_eV": 3.81, "direct_absorption_at_589_nm_per_μm": 0, "efficiency_of_an_ideal_solar_cell_0.5_μm_thick_by_direct_absorption_percent": 0.6}, "structure": {"cell": {"a": 9.669, "b": 10.031, "c": 6.977}, "sites": [["Ca", "4a", 0, 0, 0], ["Ca", "4b", 0.25, 0.1918, 0.4616], ["Sn", "4b", 0.25, 0.2766, 0.9738], ["S", "4b", 0.25, 0.0643, 0.8066], ["S", "4b", 0.25, 0.445, 0.734], ["S", "8c", 0.052, 0.2665, 0.1779]], "relaxed_in": "r²SCAN+rVV10", "starting_structure": "a calculated one from the Alexandria database"}, "ground_state": {"method": "r²SCAN+rVV10", "program": "dft", "energy_above_hull_meV_per_atom": 79, "magnetic_order": "none"}, "notes_on_the_results": {"notes": ["Every transition is moved up by 0.57 eV, which makes the least direct gap 3.67 eV, as in HSE06. The band gap in HSE06 is 3.57 eV, and without phonons nothing is absorbed between the two.", "The transition across r²SCAN+rVV10's least direct gap, at Γ, is allowed: its Kane energy 2|p|²/m is 2.08 eV, as a mean over polarisations (0.00 along a, 6.3 along b and 0.00 along c). Another strong transition lies only 0.10 eV higher, and isn't counted.", "Some polarisation reaches 1 per μm at 3.67 eV, and at 3.79 eV all of them do, a spread of 0.12 eV. By axis, it is first reached at 3.70 eV along a, 3.67 eV along b and 3.79 eV along c.", "Up to 11 eV, the mean ε₂, smoothed by 0.1 eV, has peaks of 5.8 at 4.2 eV and 10 at 6.9 eV.", "The remaining notes are on the crystal's structure and ground state.", "Another structure of this formula, one from the Materials Project in space group Pbam, lies 62 meV per atom below the crystal.", "Another structure of this formula, one from the Materials Project in space group Pnma, lies 57 meV per atom below the crystal."]}, "run_times": {"this_property": ["HSE06 single point with band energies (14 atoms, 32 k-points, bands at 5 k-points): 16 s on 16 vCPUs (AMD EPYC).", "r²SCAN+rVV10 single point with independent-particle optics (14 atoms, 48 k-points, 24-point k-mesh for the optics, 141 bands, k·p interpolation between the k-points): 2.0 min on 4 vCPUs (Intel Xeon).", "r²SCAN+rVV10 single point with independent-particle optics (14 atoms, 48 k-points, 1 k-point for the optics, 48 empty bands): 54 s on 4 vCPUs (Intel Xeon).", "Together these used 16 vCPU-minutes."]}}